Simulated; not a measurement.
{"formula": "BaCr6S8", "space_group": "R-3", "property": "magnetic ground state among collinear orders", "method": {"name": "r²SCAN", "program": "dft", "known_error": "On insulators without a U in our tests, it told rightly whether a magnet has a net moment or is an antiferromagnet in 124 of 135, missed measured ordered moments by 0.4 μB on average, and gave an order to 9 of 22 that really have none. Its competing phases and elements may have used any of our builds. Put on one zero, their energies agreed within 0.13 meV per atom in nine of ten, but about one magnetic run in fifty ended in another state."}, "notes": ["The moments are spins alone, and a site's is that within a sphere whose radius is about 0.4 of its atom's shortest bond.", "r²SCAN puts the magnetic metals Cr, Fe and Co too low in energy beside many of their compounds, so this crystal's energy above the hull may be too high."], "caution": "Some of these results are doubtful; see the notes after them.", "structure": {"cell": {"a": 9.369, "c": 11.581}, "sites": [["Ba", "3a", 0, 0, 0], ["Cr", "18f", 0.0158, 0.1919, 0.3963], ["S", "6c", 0, 0, 0.2623], ["S", "18f", 0.0278, 0.3073, 0.584]], "relaxed_in": "r²SCAN", "starting_structure": "a calculated one from the Alexandria database"}, "values": {"magnetic_order": "antiferromagnetic", "kind_of_order_is_decided_in_this_method": true, "net_moment_μB_per_formula_unit": 0.0, "site_moments_μB": {"Cr": [2.91, -2.91, 2.8, -2.8, 2.7, -2.7]}, "list_of_orders": [{"order": "the ground state's order (spins opposed in 2/3 of the Cr–Cr pairs at 2.97 Å, all at 3.15 Å and 1/3 at 4.58 Å)", "energy_meV_per_magnetic_atom": -125}, {"order": "spins opposed in 2/3 of the Cr–Cr pairs at 2.97 Å, 1/3 at 3.15 Å and 2/3 at 4.58 Å", "energy_meV_per_magnetic_atom": -107}, {"order": "spins opposed in 2/3 of the Cr–Cr pairs at 2.97 Å, none at 3.15 Å and 2/3 at 4.58 Å", "energy_meV_per_magnetic_atom": -102}, {"order": "spins opposed in 2/3 of the Cr–Cr pairs at 2.97 Å, 1/3 at 3.15 Å and 1/3 at 4.58 Å", "energy_meV_per_magnetic_atom": -101}, {"order": "spins opposed in half of the Cr–Cr pairs at 2.97 Å, none at 3.15 Å and all at 4.58 Å", "energy_meV_per_magnetic_atom": -70}, {"order": "parallel spins", "energy_meV_per_magnetic_atom": 0}]}, "ground_state": {"method": "r²SCAN", "program": "dft", "energy_above_hull_meV_per_atom": 16}, "notes_on_the_results": {"notes": ["By their coarse meshes of k-points, the list's energies can be several meV off.", "Spins are opposed in 2/3 of the Cr–Cr pairs at 2.96 Å and in 2/3 at 2.99 Å.", "This is the lowest state found from 28 collinear starts. The list's distances and energies, per Cr, are from rougher runs with fewer k-points, on one structure close to the final one. With the two compared states relaxed and with the full k-points, this state lies 113 meV per Cr below parallel spins. The list leaves out further states, from −88 up.", "In its magnetic order, a distortion strains the crystal by up to 0.8% and shifts atoms by up to 0.06 Å, which is averaged out in the structure that is given. Before that averaging, 1/3 of Cr has 5 S at 2.33 to 2.44 Å, 1/3 has 5 S at 2.32 to 2.47 Å and 1/3 has 5 S at 2.32 to 2.53 Å.", "Calculated moments can open a gap as narrow as this crystal's in one that is really a metal, as r²SCAN's do in TaSe₂, though a real gap may also be wider."]}}